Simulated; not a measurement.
{"formula": "CrSi2", "space_group": "P6_222", "property": "point defect", "of": {"defect": "In on Si's site"}, "method": {"name": "HSE06 supercell at one k-point, with the atoms held where r²SCAN left them after a search in PBEsol, and corrected for its size", "program": "VASP 6.6.1, with our DFT code for the band gap and the permittivities, and pydefect 0.10.1 for the correction", "known_error": "Only two deep acceptors' levels were checked, which were 0.06 and 0.13 eV deeper than measured."}, "notes": ["Charges from +1 to −1 were calculated, in a supercell of 72 atoms whose images lie 9.9 Å apart. There, at one mean-value k-point, away from Γ, VASP relaxed six defect structures with PBEsol, and then, with r²SCAN, the best at each charge that the defect held. A relaxation stops, often at its first step in the second functional, once it is predicted to gain under 4 meV more in the first or 8 meV in the second, and that gain is counted. One that runs out of steps may have up to 50 meV left. The size correction (after Kumagai and Oba) uses a static permittivity of 49 to 56 by axis.", "Only the nearest neighbours are listed, so longer bonds may be left out.", "The remaining notes are on the crystal's structure and ground state.", "A real form can lie above another if it is made at high pressure or temperature. DFT can also misrank two forms, as r²SCAN puts rutile above anatase, and hcp Co above bcc.", "r²SCAN puts the magnetic metals Cr, Fe and Co too low in energy beside many of their compounds, so one that has been made can seem unstable, most of all where that element is among its competing phases.", "In an intermetallic compound, boride, carbide or silicide of a transition metal, the gap in r²SCAN can be too wide as well as too narrow."], "caution": "Some of these results are doubtful; see the notes after them.", "structure": {"cell": {"a": 4.365, "c": 6.314}, "sites": [["Cr", "3c", 0.5, 0, 0], ["Si", "6i", 0.1662, 0.3324, 0]], "relaxed_in": "r²SCAN", "starting_structure": "a measured one from the Crystallography Open Database"}, "values": {"host_band_gap_eV": 1.38, "stable_charges": [0, -1], "transition_levels": [{"charges": "0/-1", "above_valence_band_eV": null, "below_conduction_band_eV": null}]}, "ground_state": {"method": "r²SCAN", "program": "our DFT code", "energy_above_hull_meV_per_atom": 21, "magnetic_order": "none"}, "notes_on_the_results": {"notes": ["VASP then ran HSE06 on two of the defect's structures and on the perfect cell, with the atoms held. Those are the states that were stable in r²SCAN or might become so, and the hybrid hasn't tested any other charge. The valence-band top is the perfect cell's highest level, moved by r²SCAN's step from its k-point to the true top, and the gap of 1.4 eV is HSE06's by our DFT code.", "A carrier is widely spread in the hybrid. In so small a cell its exchange with itself and the size correction then make its level too deep, so that isn't settled. In our tests such acceptors came out 0.15 to 0.35 eV deeper than measured.", "As the Fermi level rises through the gap, the defect's charge goes from 0 to −1. (0/−1) isn't settled, and came out 0.17 eV above the valence-band top and 1.20 eV below the conduction-band bottom. No positive state was found to be stable in the gap.", "Counting from the valence-band top, the study from r²SCAN's energies, in the same gap, has (0/−1) not settled.", "At a charge of −1, it has 9 Si at 2.54 to 3.03 Å and 5 Cr at 2.56 to 2.63 Å, where Si had 5 Cr at 2.45 to 2.52 Å and 9 Si at 2.45 to 3.04 Å. At a charge of 0, with one unpaired electron, it has 5 Cr at 2.55 to 2.60 Å and 9 Si at 2.55 to 3.03 Å, where Si had 5 Cr at 2.45 to 2.52 Å and 9 Si at 2.45 to 3.04 Å.", "At a charge of 0 a carrier has a wide orbital, which in so small a cell gains up to 0.16 eV too much by exchange with itself, so it may be bound that much less.", "Not every starting structure settled in the search for a distortion that traps a hole at a charge of −1, so a lower state at a charge of 0 may have been missed.", "The remaining notes are on the crystal's structure and ground state.", "The crystal lies 21 meV per atom above another structure of this formula, one from the Materials Project in space group I4/mmm."]}, "run_times": {"this_property": ["Our DFT code, r²SCAN single point (9 atoms, 108 k-points): 5 s on 4 vCPUs (AMD EPYC).", "Our DFT code, HSE06 single point with band energies (9 atoms, 180 k-points, bands at 2 k-points): 39 s on 16 vCPUs (AMD EPYC).", "Our DFT code, r²SCAN single point with band energies (9 atoms, 245 k-points, bands at 4 k-points): 5 s on 4 vCPUs (AMD EPYC).", "Our DFT code, r²SCAN DFPT Γ-point phonons, permittivity and Born charges with their ground state (9 atoms, 486 k-points, 486-point k-mesh for the density and further k-points of its own for the field's response): 30 s on 16 vCPUs (AMD EPYC).", "pydefect, finite-size charge corrections, 6 runs: 2 to 3 s each on 4 vCPUs (AMD EPYC), summing to 15 s.", "Its runs, timed or not, include those on the perfect crystal, and the semilocal search for the defect's structures."]}}